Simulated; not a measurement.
{"formula": "IrSi3As2", "space_group": "P1", "property": "large polarons", "method": {"name": "r²SCAN, by Fröhlich's model and Feynman's solution of it, from the band masses, the Born charges and the vibrations at Γ", "program": "dft", "known_error": "In our tests on six simple semiconductors and halides, the electrons' coupling lay within 20% of the value that follows from measurements in five (listed by Devreese, arXiv:cond-mat/0004497) and was half of it in CuCl (whose measured phonon we took from memory), and holes, edges of d or f bands and compounds of Pb, Bi or Po weren't tested."}, "notes": ["Spin–orbit coupling is left out. Where an edge is made of the levels of Ir or As, other than s levels, it can change that carrier's mass severalfold, and the other values change with the mass.", "Masses are in electron masses, at the polar phonons' energy from each band edge, and α is the Fröhlich coupling. The model leaves out short-range forces, which can trap a carrier whatever its α.", "Here k is in the reciprocal vectors of the cell that is given."], "caution": "Some of these results are doubtful; see the notes after them.", "values": {"electron_frohlich_coupling": 0.098, "electron_polaron_binding_meV": 3.4, "electron_polaron_mass_m_e": 0.28, "hole_frohlich_coupling": 0.119, "hole_polaron_binding_meV": 4.1, "hole_polaron_mass_m_e": 0.51, "mean_longitudinal_polar_phonon_meV": 34}, "structure": {"cell": {"a": 5.238, "b": 5.674, "c": 7.8, "alpha": 95.21, "beta": 93.18, "gamma": 109.23}, "sites": [["Ir", "1a", 0, 0, 0], ["Ir", "1a", 0.1196, 0.2443, 0.3828], ["Si", "1a", 0.1813, 0.7379, 0.8231], ["Si", "1a", 0.3413, 0.0176, 0.2135], ["Si", "1a", 0.4602, 0.2862, 0.6214], ["Si", "1a", 0.7108, 0.6155, 0.0764], ["Si", "1a", 0.7798, 0.2522, 0.1608], ["Si", "1a", 0.8189, 0.8866, 0.481], ["As", "1a", 0.3138, 0.3953, 0.891], ["As", "1a", 0.428, 0.6596, 0.2976], ["As", "1a", 0.6249, 0.975, 0.7415], ["As", "1a", 0.9145, 0.5299, 0.5617]], "relaxed_in": "r²SCAN", "starting_structure": "a calculated one from the Alexandria database"}, "ground_state": {"method": "r²SCAN", "program": "dft", "energy_above_hull_meV_per_atom": 75, "magnetic_order": "none"}, "notes_on_the_results": {"notes": ["ε∞ is 17.09 and ε₀ is 19.9, and 1/ε∞ − 1/ε₀, as a mean over directions, is 0.00818. The longitudinal polar modes that screen most lie between 19 and 55 meV.", "Electrons, at Γ: the conductivity mass is 0.27, and α uses ⟨√m⟩² = 0.35. Summed over the polar modes, α is 0.10, and with a mean phonon of 34 meV the length √(ħ/2mω) is 17.8 Å. The polaron is bound by 3.4 meV, and its mass is 0.28. With the band's anisotropy, the coupling is taken to add to the polaron's mass as α = 0.13 would in a round band. By direction and band, the masses run from about 0.12 to 1.0 or more, so one mass stands for them only roughly. Another valley at a point near k = (0.39, −0.11, 0.37), 0.13 eV further from the gap, is left out.", "Holes, at a point near k = (0.34, −0.61, 0.23): the conductivity mass is 0.50, and α uses ⟨√m⟩² = 0.51. Summed over the polar modes, α is 0.12, and with a mean phonon of 34 meV the length √(ħ/2mω) is 14.7 Å. The polaron is bound by 4.1 meV, and its mass is 0.51.", "With so narrow a calculated gap, ε∞ and a light band's mass can be far off, and the polarons' values with them.", "The remaining notes are on the crystal's structure and ground state.", "At its size, the gap in r²SCAN is typically 20 to 40% too narrow, by our tests, and can be under half the real one."]}, "run_times": {"this_property": ["r²SCAN DFPT Γ-point phonons, permittivity and Born charges with their ground state (12 atoms, 120 k-points, 432-point k-mesh for the density and further k-points of its own for the field's response): 8.8 min on 16 vCPUs (Intel Xeon).", "r²SCAN single point with band energies, 6 runs (12 atoms, 120 k-points): from 14 s (bands at 15 k-points) to 32 s (bands at 393 k-points) on 16 vCPUs (Intel Xeon), summing to 2.2 min.", "Together these used 2.9 vCPU-hours."]}}